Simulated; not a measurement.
{"formula": "TcRu3", "space_group": "P6_3/mmc", "property": "Mössbauer parameters", "of": {"nucleus": "99Ru"}, "method": {"name": "r²SCAN", "program": "dft", "known_error": "In our tests its isomer shifts missed 11 measured ones by 0.06 mm/s on average, of a range of 1.9."}, "notes": ["The parameters are for atoms at rest. Velocities are for the γ ray of 89.4 keV. The coupling is eQVzz, for the excited level's tabulated quadrupole moment Q of +231 mb (Stone, IAEA, INDC(NDS)-0833, 2021).", "The isomer shift is against Ru metal, from the density at the nucleus by a straight line that is fitted to the measured shifts of 11 sites. Four of those are complex ions, which we calculated in salts of our own choice. We haven't compared this nucleus's calculated couplings with measured ones."], "caution": "Some of these results are doubtful; see the notes after them.", "values": {"sites": {"Ru": {"isomer_shift_mm_per_s": 0.05, "quadrupole_coupling_mm_per_s": -0.17, "Vzz_1e21_V_per_m2": -2.24, "asymmetry": 0.13, "Vzz_axis": "along c"}}}, "structure": {"cell": {"a": 5.428, "c": 4.277}, "sites": [["Tc", "2c", "1/3", "2/3", 0.25], ["Ru", "6h", 0.8325, 0.665, 0.25]], "relaxed_in": "r²SCAN", "starting_structure": "a calculated one from the Materials Project"}, "ground_state": {"method": "r²SCAN", "program": "dft", "energy_above_hull_meV_per_atom": 0, "magnetic_order": "none"}, "notes_on_the_results": {"notes": ["At Ru, a coarser mesh of k-points changes the quadrupole coupling by 0.01 mm/s.", "By Löwdin's projections, Ru's d orbitals hold 7.21 electrons, and dxy + dx²−y² − (dxz + dyz)/2 − dz² is 0.00, with z along the axis of Vzz. These counts move charge from anions to cations, so they compare only between sites with like neighbours, and to about 0.03 electron. A positive imbalance makes Vzz more positive, but uneven p orbitals, which aren't counted, often outweigh it."]}, "run_times": {"this_property": ["r²SCAN single point with electric field gradients (8 atoms, 4,275 k-points): 7 s on 16 vCPUs (AMD EPYC).", "r²SCAN single point with electric field gradients (8 atoms, 2,160 k-points): 38 s on 4 vCPUs (Intel Xeon).", "r²SCAN single point (8 atoms, 972 k-points): 38 s on 4 vCPUs (Intel Xeon).", "Together these used 6.9 vCPU-minutes."]}}